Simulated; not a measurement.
{"formula": "Sr2Sb2O2Se3", "space_group": "C2/m", "property": "point defect", "of": {"defect": "F on O's site"}, "method": {"name": "r²SCAN supercell at one k-point, searched from several starting structures in PBEsol, relaxed in VASP, given its energies by single points in our DFT code, corrected for its size, and set against HSE06's band edges", "program": "VASP 6.6.1 for the supercells' structures, with our DFT code for their energies, our DFT code for the band edges and the permittivity, and pydefect 0.10.1 for the correction", "known_error": "Twenty donors' levels were 0.15 eV from measured ones on average, but the seven deeper than 0.1 eV were 0.4 off and the worst 1.4; formation energies were 0.5 eV off for Schottky and Frenkel pairs, nearly all in halides, and a like calculation of neutral oxygen vacancies was 0.8 eV off. All those tests but the oxygen vacancies' had VASP's energies for the supercells, and not our DFT code's. The cells weren't relaxed again in our DFT code, which would usually change the energies only slightly. A capture's relaxation and emission peak are more sensitive to that."}, "notes": ["The remaining notes are on the crystal's structure and ground state.", "A measured crystal that otherwise matches it is reported with a distortion to a lower symmetry, which the calculated one lacks."], "caution": "Some of these results are doubtful; see the notes after them.", "values": {"host_band_gap_eV": 1.16, "stable_charges": [1, 0, -1], "transition_levels": [{"charges": "+1/0", "above_valence_band_eV": 0.78, "below_conduction_band_eV": 0.38}, {"charges": "0/-1", "above_valence_band_eV": 0.78, "below_conduction_band_eV": 0.38}], "formation_energy_with_fermi_level_at_valence_band_top_eV": {"+1": 0.43, "0": 1.21, "-1": 1.99}, "formation_energy_with_fermi_level_in_mid_gap_eV": 1.01, "growth_for_these_energies": {"favours_the_defect": "most", "chemical_potentials_from_elements_at_0_K_eV": {"F": -4.21, "O": -2.52}, "in_equilibrium_with": ["elemental Sb", "solid Sr₃Sb₄Se₉ (structure by analogy)", "solid SrF₂ from the Materials Project"]}, "unpaired_electrons": {"+1": 0, "0": 1, "-1": 0}, "capture_of_a_carrier": {"charge_before": 0, "captures": "hole", "zero_phonon_line_eV": 0.78, "relaxation_energy_eV": null, "mean_phonon_energy_meV": null, "huang_rhys_factor": null, "classical_barrier_to_nonradiative_capture_eV": null, "emission_peak_if_radiative_eV": null, "emission_width_at_300_K_eV": null}}, "structure": {"cell": {"a": 13.393, "b": 4.036, "c": 9.559, "beta": 123.41}, "sites": [["Sr", "4i", 0.1022, 0, 0.3938], ["Sb", "4i", 0.3082, 0, 0.8553], ["O", "4i", 0.3137, 0, 0.6547], ["Se", "2a", 0, 0, 0], ["Se", "4i", 0.3686, 0, 0.2966]], "relaxed_in": "r²SCAN", "starting_structure": "a measured one from the Crystallography Open Database"}, "ground_state": {"method": "r²SCAN", "program": "our DFT code", "energy_above_hull_meV_per_atom": 0, "magnetic_order": "none"}, "notes_on_the_results": {"notes": ["By its imaginary polar vibration the perfect crystal would distort at 0 K, and these numbers are for the undistorted form.", "Charges from +1 to −1 were calculated, in a supercell of 54 atoms whose images lie 10.1 Å apart. There, at one mean-value k-point, away from Γ, VASP relaxed eleven defect structures with PBEsol, and then, with r²SCAN, the best at each charge that the defect held. A relaxation stops, often at its first step in the second functional, once it is predicted to gain under 4 meV more in the first or 8 meV in the second, and that gain is counted. One that runs out of steps may have up to 50 meV left. The size correction (after Kumagai and Oba) uses a static permittivity taken as 9 to over 200 by axis. In our DFT code's perturbation theory with r²SCAN a polar vibration is imaginary, at 20i cm⁻¹, so the crystal has no static permittivity of its own, and that vibration is taken as real and very soft.", "Aligned by the mean electrostatic potential, HSE06's valence-band top lies 0.16 eV below r²SCAN's, and its conduction-band bottom 0.07 eV above r²SCAN's, whose gap is 0.93 eV with the supercell's settings. These values leave out spin–orbit coupling, which narrows the ground state's gap by 0.06 eV. Unless it is said below, a deep level stays put while those edges move, so its depth changes by that edge's shift.", "The formation energies and levels are from single points in our DFT code with r²SCAN, at the same k-point, on the structures that VASP relaxed: the perfect cell's and the defect's at charges of +1, 0 and −1. The elements' energies are our DFT code's too, as the chemical potentials are. The structures, the spins, the orbitals that decide which states count and the relaxation that follows a capture are VASP's. So are r²SCAN's own gap and band edges above.", "At a charge of +1, it has 3 Sr at 2.43 to 2.49 Å and 1 Sb at 2.66 Å, where O had 1 Sb at 1.96 Å and 3 Sr at 2.48 to 2.54 Å. At a charge of 0, with one unpaired electron and 63% of the atoms' spin on one Sb, it has 3 Sr at 2.36 to 2.43 Å, where O had 1 Sb at 1.96 Å and 3 Sr at 2.48 to 2.54 Å (of which 1 Sb is now 2.97 Å away), and lies 0.4 Å off the site. At a charge of −1, it has 3 Sr at 2.35 to 2.41 Å, where O had 1 Sb at 1.96 Å and 3 Sr at 2.48 to 2.54 Å (of which 1 Sb is now 3.29 Å away), and lies 0.4 Å off the site, and one Sb atom has moved 1.0 Å away from the defect's site.", "At a charge of 0 the defect can capture a hole from the valence-band top, which frees 0.78 eV. The energy that the atoms then give to phonons is uncertain, since before they move the captured carrier may lie partly in a band, so it isn't given, and nor is what follows from it. Any error in HSE06's gap passes into these energies.", "F₂ and O₂ are taken as no richer than at 1000 K and 1 bar, and all else is at 0 K. The supercell's shape and volume were held, and the strain around this F reaches its images, so the formation energies may be too high or too low.", "The charge 0 is stable by only 0.01 eV, which is within this method's error, so it may not be stable at all. Only the nearest neighbours are listed, so longer bonds may be left out.", "The remaining notes are on the crystal's structure and ground state.", "The crystal's relaxation began in space group P2_1/c with 18 atoms in the primitive cell, and ended within 0.03 Å of the higher symmetry of space group C2/m.", "Without spin–orbit coupling, a narrow gap in r²SCAN of a compound of Sb, Te, Hg or Tl can be too wide as well as too narrow."]}, "run_times": {"this_property": ["Our DFT code, r²SCAN single point (9 atoms, 48 k-points): 10 s on 4 vCPUs (Intel Xeon).", "Our DFT code, HSE06 single point with band energies (9 atoms, 81 k-points, bands at 6 k-points): 98 s on 16 vCPUs (AMD EPYC).", "Our DFT code, r²SCAN single point with band energies (9 atoms, 108 k-points, bands at 4 k-points): 15 s on 4 vCPUs (Intel Xeon).", "Our DFT code, r²SCAN DFPT Γ-point phonons, permittivity and Born charges with their ground state (9 atoms, 108 k-points, 375-point k-mesh for the density and further k-points of its own for the field's response): 1.9 min on 16 vCPUs (AMD EPYC).", "Our DFT code, r²SCAN DFPT Γ-point phonons with their ground state (9 atoms, 432 k-points): 68 s on 16 vCPUs (AMD EPYC).", "pydefect, finite-size charge corrections, 13 runs: 2 to 4 s each on 4 vCPUs, summing to 39 s.", "Our DFT code, r²SCAN single point, 4 runs (54 atoms, 1 k-point): from 28 s (charged cell) to 1.9 min on 4 vCPUs (Intel Xeon), summing to 3.7 min.", "Its runs, timed or not, include those on the perfect crystal, and any on an element, but not those behind its hull of competing phases."]}}